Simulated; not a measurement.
{"formula": "CdZnSn2Sb4", "space_group": "I-4", "property": "Mössbauer parameters", "of": {"nucleus": "121Sb"}, "method": {"name": "r²SCAN+rVV10", "program": "dft", "known_error": "In our tests its isomer shifts missed 16 measured ones by 0.5 mm/s on average, and its quadrupole couplings missed 83 measured ones of various elements, three of them Sb's, by 10% in the median."}, "notes": ["The parameters are for atoms at rest. The coupling is eQVzz, for a tabulated quadrupole moment Q of −543 mb (Stone, IAEA, INDC(NDS)-0833, 2021).", "The isomer shift is against InSb, from the density at the nucleus by a straight line that is fitted to measured shifts. In our tests that line put InSb itself at +0.47 mm/s, and not at zero. How well it ranks similar crystals hasn't been tested.", "Spin–orbit coupling is left out, which can move the gradients at and beside Sn and Sb. In our tests it moved some heavy elements' by next to nothing, and Bi's in Bi₂Se₃ by over half."], "caution": "The crystal's structure or ground state is in some doubt; see the notes after the results.", "structure": {"cell": {"a": 6.396, "c": 12.789}, "sites": [["Cd", "2a", 0, 0, 0], ["Zn", "2c", 0, 0.5, 0.25], ["Sn", "2b", 0, 0, 0.5], ["Sn", "2d", 0, 0.5, 0.75], ["Sb", "8g", 0.2356, 0.2611, 0.1294]], "relaxed_in": "r²SCAN+rVV10", "starting_structure": "a calculated one from the Open Quantum Materials Database"}, "values": {"sites": {"Sb": {"isomer_shift_mm_per_s": -0.04, "quadrupole_coupling_mm_per_s": 11.08, "Vzz_1e21_V_per_m2": -25.3, "asymmetry": 0.66, "Vzz_axis": "at 39° to its shortest bond (to Zn)"}}}, "ground_state": {"method": "r²SCAN+rVV10", "program": "dft", "energy_above_hull_meV_per_atom": 4, "magnetic_order": "none"}, "notes_on_the_results": {"notes": ["By Löwdin's projections, Sb's valence shell holds 1.70 s and 3.82 p electrons, of which the p orbital along the axis of Vzz holds 1.55 electrons, and the two across it 1.14 each on average. These counts move charge from anions to cations, so they compare only between sites with like neighbours, and to about 0.03 electron. They can explain a change of tens of percent in a gradient, but no smaller one. In a few test crystals an s electron was worth about −19 mm/s of shift, and a p electron +1.", "The remaining notes are on the crystal's structure and ground state.", "In r²SCAN+rVV10, a gap as narrow as this crystal's is often half the real one, or less."]}, "run_times": {"this_property": ["r²SCAN+rVV10 single point with electric field gradients, 2 runs (8 atoms): 29 s (800 k-points) and 42 s (1,600 k-points) on 16 vCPUs (AMD EPYC).", "r²SCAN+rVV10 single point (8 atoms, 432 k-points): 23 s on 16 vCPUs (AMD EPYC).", "Together these used 25 vCPU-minutes."]}}